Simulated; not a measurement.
{"property": "core-level binding energies and their shifts (XPS)", "surface": "Si(100)-(2×1), with one F on each dimer atom", "species": "C2H4 (ethylene), after a reaction on the surface. 2 of its C are each bonded to 1 Si of the surface. It has gone into one of the slab's bonds. Within the slab 1 Si–Si bond opened.", "structure_from": "r²SCAN+rVV10 in our DFT code relaxed it, after a search with a learned potential. That search was for the whole adsorbate and met this product on the way, so other products may lie lower, and the barrier to it wasn't calculated. In that functional it lies at -1.87 eV from the clean slab and the free adsorbate.", "series": ["Core levels of the products of the adsorption of C2H4 on Si(100), changing how the surface is ended"], "slab": "The slab was cut from the bulk crystal, with 7 atomic layers and an H-capped back. The lowest 2 layers and their H are held. Here its cell has 56 Si, 20 H, 8 F and 2 C in all, on 1.18 nm², which makes 0.85 of the added species per nm².", "definition": "A binding energy is the energy that takes one electron out of that atom's core shell, with the other electrons relaxed and the nuclei held, as in the main line of an X-ray photoelectron spectrum (XPS). It counts from the clean face's vacuum level, with the substrate's own lines held where they are on the clean face, as spectra are aligned in practice. A measured spectrum counts from the sample's Fermi level, and so lies several eV lower, so it's the distances between the lines here, the substrate's included, that compare with one. A shift is this line less the other, so that a positive one is a higher binding energy. Its initial-state part is the change in the depth of the shell's Kohn–Sham level without a hole, and its final-state part is the rest, which is negative where the hole is better screened. Satellites, multiplets and vibrations are left out.", "method": "Plane-wave PAW DFT in VASP 6.6.1, in r²SCAN, HSE06 and PBEsol, all on that one structure, with a cutoff of 450 eV, real-space projectors, Gaussian smearing of 0.05 eV, a shifted 2×2 mesh, and the Coulomb kernel cut off across the vacuum. The PAW files are Si_GW, H, F and C. Each energy is the difference of two self-consistent total energies, with and without the hole (ΔSCF). The hole is spherical and has no spin, and the rest of the core is frozen. The runs have no spin. The electron leaves the slab. Our own classical correction turns the thin slab, with a hole in every cell, into a thick solid with one hole. It treats the hole as a charge in a layered dielectric (after Komsa and Pasquarello, Phys. Rev. Lett. 110, 095505, 2013), whose permittivity is the slab's own answer to a field in r²SCAN. With a hole the bands' fillings are held, with few or no empty bands, so VASP's warnings of too few bands and of their order are expected. The energy is minimised until a step gains under 3 meV, or for at most 16 steps (twice, if those still gain over 30), in PBEsol from the ground state's orbitals, and then in each other functional from the last one's. That aims at the state which grows out of the ground state, though where the hole pulls an empty level down, electrons can drift into it. HSE06 took one point of that mesh, plus r²SCAN's change from there to the whole mesh. Charges are Bader's, from critic2, and count the hole's own. They're only a rough guide to a shift, since a hole makes its atom's basin swell, and the border between two atoms of one element moves easily. So a species' gain of Bader electrons overstates what the hole draws from the slab, most of all where its atom is bonded to the surface. A bond here is a distance within about 0.4 Å of the sum of two covalent radii.", "scale": "The calculation gives only differences, so each functional is made to match one measured line of each element, which no shift depends on: C 1s at 290.84 eV in CH4 gas (as given by Wang and Chong, 2025); Si 2p3/2 at 107.1 eV in SiH4 gas (our estimate from the 107.3 eV that Ozaki et al., 2016 give for Si 2p, which we take for the doublet's centre).", "known_errors": "Our lab check was on bare and ended faces of Si, Ge, diamond and SiC, small organic molecules on Si and Ge, and bare III–V faces. r²SCAN missed 31 measured shifts between two lines of one element in one sample by 0.12 eV on average, or 25% of their mean size (HSE06 by 0.12 eV and PBEsol by 0.14 eV), and by 0.6 at most, and had the right sign in 24 of the 25 of 0.2 eV or more. It missed 6 distances between lines of unlike elements by 0.17 eV on average, or 0.06% (HSE06 by 0.16 eV and PBEsol by 0.24 eV), and by 0.3 at most. In a change of those from one species or surface to another it missed by 0.23 eV, or 25% of the changes' mean size. That met our own marks. On the molecules by which we chose the PAW files, r²SCAN's shifts differed on average from those of all-electron PySCF, whose whole core relaxes, by 0.05 eV for C (1%; 10 molecules; 0.03 eV in the final-state part alone) and 0.18 eV for Si (7%; 6 molecules; 0.11 eV in the final-state part alone). In tests on a few insulators and semiconductors, a line moved by 0.03 eV on average and 0.16 at most with the holes twice as far apart, at the same coverage (21 holes, in PBEsol); by 0.03 eV on average and 0.10 at most with a thicker slab (9 holes, in PBEsol); by 0.01 eV on average and 0.08 at most with a finer k-mesh (15 holes, in PBEsol); by 0.03 eV on average and 0.13 at most with a cutoff of 600 eV and exact projectors (9 holes, in r²SCAN). No shift of a surface species from a free molecule was checked against measurements, and such a one also has the error of the face's vacuum level. The lines are for this coverage, and include the field of the species in the other cells. In three PBEsol tests outside metals, a quarter of the coverage moved a line by 0.14 to 0.37 eV, or 14 to 27% of the species' change to the vacuum level. A line also depends on its structure: bonds 0.02 Å shorter moved one molecule's Hf 4f by 0.22 eV.", "substrate": {"about": "Its own lines are of a hole on one atom near the clean slab's middle, which is only 6 Å under its outermost atoms, moved by their initial-state shifts to the mean of that element's atoms there.", "binding_energy_eV": {"Si 2p3/2": {"r²SCAN": 105.54, "HSE06": 105.72, "PBEsol": 105.63}}, "standard_deviation_of_those_atoms'_levels_in_r²SCAN_eV": {"Si": 0.11}, "electronic_permittivity_in_the_slab's_middle_in_r²SCAN": 11.2, "change_of_the_vacuum_level_from_the_clean_face's_in_r²SCAN_eV": -0.67}, "lines": [{"line": "C 1s", "atom": "C1", "which_is": "C in C2H4, bonded to 2 H and C, and to Si of the surface", "atoms_like_it_with_itself": 2, "bond_lengths_ang": {"H": [1.1, 1.1], "C": [1.53], "surface Si": [1.88]}, "height_over_the_clean_face's_outermost_heavy_atom_ang": 0.1, "binding_energy_eV": {"r²SCAN": 290.42, "HSE06": 290.52, "PBEsol": 290.44}, "shifts": [{"from": "free C2H4's C bonded to 2 H and C", "eV": {"r²SCAN": -0.41, "HSE06": -0.33, "PBEsol": -0.48}, "initial-state_part_in_r²SCAN_eV": 1.91, "final-state_part_in_r²SCAN_eV": -2.32}], "in_r²SCAN": {"bader_charge_without_and_with_the_hole_e": [-0.72, -1.38], "species'_gain_of_bader_electrons_with_the_hole": 0.37, "correction_for_the_hole's_images_already_included_eV": 2.63}}, {"line": "Si 2p3/2", "atom": "Si2", "which_is": "surface Si bonded to F and 2 Si, and to C of the species", "atoms_like_it_with_itself": 2, "bond_lengths_ang": {"F": [1.62], "Si": [2.35, 2.36], "species C": [1.88]}, "height_over_the_clean_face's_outermost_heavy_atom_ang": -1.4, "binding_energy_eV": {"r²SCAN": 106.85, "HSE06": 106.99, "PBEsol": 106.8}, "shifts": [{"from": "the substrate's own line", "eV": {"r²SCAN": 1.3, "HSE06": 1.27, "PBEsol": 1.16}, "initial-state_part_in_r²SCAN_eV": 0.62, "final-state_part_in_r²SCAN_eV": 0.68}], "in_r²SCAN": {"bader_charge_without_and_with_the_hole_e": [1.56, 0.43], "correction_for_the_hole's_images_already_included_eV": 2.36}}], "agreement_of_the_functionals": {"shifts_whose_sign_they_agree_on": 2, "shifts_whose_sign_they_disagree_on": 0, "their_mean_span": "0.15 eV, or 17% of the shifts' mean size"}, "clean_face's_top_atoms'_binding_energies_in_r²SCAN_eV": ["Si bonded to F and 3 Si, 1.5 Å deep: 106.64", "Si bonded to 4 Si, 2.7 Å deep: 105.44"], "structure": {"about": "In Å, with z along the outward normal. The atoms with lines are numbered, and the rest of the species and the slab's nearest atoms follow.", "cell_ang": [[10.872, 0.0, 0.0], [0.0, 10.872, 0.0], [0.0, 0.0, 22.0]], "atoms": ["C1 0.00 0.00 0.00", "Si2 0.68 -0.96 -1.47", "C -1.38 0.68 0.00", "H -2.15 -0.06 0.23", "H -1.42 1.40 0.82", "H 0.04 -0.72 0.83", "H 0.78 0.74 0.23", "F 1.72 -2.02 -0.83", "Si -2.06 1.64 -1.47", "Si 2.00 0.39 -2.86", "Si -0.74 -2.31 -2.79", "F -3.10 2.70 -0.83", "F 3.25 1.77 -0.12", "F -4.63 -1.09 -0.12", "Si 2.90 2.19 -1.63", "Si -4.28 -1.51 -1.63", "Si -3.38 0.29 -2.86", "F 0.80 4.24 -0.08", "F -2.18 -3.56 -0.08"]}, "run_times": ["the ground state of a slab in VASP, in PBEsol and then r²SCAN, with its answer to a field (86 atoms): 511 s on 16 vCPUs (AMD EPYC).", "the ground state of a slab in VASP, in PBEsol and then r²SCAN and then HSE06 (86 atoms): 526 s on 16 vCPUs (Intel Xeon).", "a core hole of a slab in VASP, in PBEsol and then r²SCAN, 2 runs (86 atoms): 260 to 371 s each on 16 vCPUs (AMD EPYC).", "a core hole of a slab in VASP, in PBEsol and then r²SCAN and then HSE06, 2 runs (86 atoms): 268 to 378 s each on 16 vCPUs (AMD EPYC, Intel Xeon)."]}